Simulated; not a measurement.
{"formula": "Ca3MnNi8", "space_group": "R3m", "property": "magnetic moments under pressure", "method": {"name": "r²SCAN, from cells of slightly less and more volume with the shape and atoms relaxed, at 0 K", "program": "dft", "known_error": "In our tests of r²SCAN on three strongly magnetic metals, the net moment's fall with pressure was within 12% of the measured one in two of them, but three times too small in YFe₂, and in 29 crystals whose d ln m/d ln V was 1 or more, another meta-GGA found no magnetic order in half, and typically differed by a factor of two in the rest."}, "notes": ["The remaining notes are on the crystal's structure and ground state.", "r²SCAN can give a metal moments that are too large, or that the real one lacks, and can choose the wrong order."], "values": {"log_moment_slope_with_log_volume": 0.67, "hydrostatic_bulk_modulus_GPa": 112}, "structure": {"cell": {"a": 4.946, "c": 24.306}, "sites": [["Ca", "3a", 0, 0, 0], ["Ca", "3a", 0, 0, 0.1268], ["Ca", "3a", 0, 0, 0.5054], ["Mn", "3a", 0, 0, 0.6283], ["Ni", "3a", 0, 0, 0.3139], ["Ni", "3a", 0, 0, 0.8145], ["Ni", "9b", 0.1654, 0.8346, 0.9008], ["Ni", "9b", 0.1696, 0.8304, 0.3947]], "relaxed_in": "r²SCAN", "starting_structure": "a calculated one from the Alexandria database"}, "ground_state": {"method": "r²SCAN", "program": "dft", "energy_above_hull_meV_per_atom": 37, "magnetic_order": "ferromagnetic"}, "notes_on_the_results": {"notes": ["With 2% less and more volume (steps of 0.02 in ln V), and the shape and atoms relaxed, in the same magnetic order, the pressure changes by +2.33 and −2.13 GPa, which is a bulk modulus of 112 GPa. Each 1% of volume changes a by 0.33% and c by 0.33%.", "The integral of the spin density's size, which is 0.71 μB per atom, changes by −1.34% when squeezed and by +1.36% when stretched, so d ln m/d ln V is 0.67. The net moment changes by −0.075 and +0.075 μB per formula unit."]}, "run_times": {"this_property": ["r²SCAN relaxation in a fixed cell, 5 runs (12 atoms, 500 k-points, spin-polarised): from 36 s (1 step) to 71 s (4 steps) on 16 vCPUs (Intel Xeon), summing to 4.8 min."]}}